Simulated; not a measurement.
{"formula": "TlGdW2O8", "space_group": "P-3m1", "property": "refractive index and optical absorption", "method": {"name": "r²SCAN by independent particles, moved to HSE06's gap, without excitons, local fields, phonons or spin–orbit coupling", "program": "dft", "known_error": "We have no test on magnets, and in our tests on 54 other crystals with direct gaps over 1.2 eV, it missed the refractive index measured below the gap by 3% on average."}, "notes": ["Spin–orbit coupling, which is left out, narrows the band gap by an estimated 0.12 eV, and may move the onsets by as much.", "The onsets share the error of HSE06's gap. In our tests on 35 oxides of early transition metals to which it gave over 4 eV, HSE06's gap was always wider than the measured one, mostly an edge of absorption, by 1.0 eV on average.", "The remaining notes are on the crystal's structure and ground state.", "In a wide-gap oxide of Ti, V, Nb, Ta, Mo or W, the gap in r²SCAN is typically 0 to 15% below the measured edge of absorption, by our tests.", "With spin–orbit coupling a gap in r²SCAN is usually too narrow, so it needn't be nearer the real one than the gap without.", "r²SCAN can choose the wrong magnetic order, or give one to a crystal that really has none."], "caution": "The crystal's structure or ground state is in some doubt; see the notes after the results.", "values": {"refractive_index_at_long_wavelengths": 1.83, "electronic_permittivity": 3.36, "refractive_index_at_589_nm": 1.87, "refractive_index_at_589_nm_by_polarisation": {"across c": 1.85, "along c": 1.9}, "birefringence_at_long_wavelengths": 0.045, "birefringence_at_589_nm": 0.045, "abbe_number": 34, "onset_of_direct_absorption_at_1_per_μm_eV": 5.87, "onset_above_band_gap_eV": 0.17, "onset_of_direct_absorption_at_10_per_μm_eV": 6.1, "direct_absorption_at_589_nm_per_μm": 0, "efficiency_of_an_ideal_solar_cell_0.5_μm_thick_by_direct_absorption_percent": 0.0}, "structure": {"cell": {"a": 6.037, "c": 7.583}, "sites": [["Tl", "1a", 0, 0, 0], ["Gd", "1b", 0, 0, 0.5], ["W", "2d", "1/3", "2/3", 0.236], ["O", "2d", "1/3", "2/3", 1.0069], ["O", "6i", 0.1714, 0.8286, 0.3134]], "relaxed_in": "r²SCAN", "starting_structure": "a calculated one from the Open Quantum Materials Database"}, "ground_state": {"method": "r²SCAN", "program": "dft", "energy_above_hull_meV_per_atom": 72, "magnetic_order": "ferromagnetic", "kind_of_order_is_decided_in_this_method": false}, "notes_on_the_results": {"notes": ["Every transition is moved up by 0.89 eV, which makes the least direct gap 5.73 eV, as in HSE06. That is also its band gap, to within 0.02 eV.", "The transition across r²SCAN's least direct gap, at A, is allowed: its Kane energy 2|p|²/m is 1.23 eV, as a mean over polarisations (1.8 across c and 0.00 along c). That is summed over the 2 transitions within about 0.03 eV of the lowest.", "Some polarisation reaches 1 per μm at 5.79 eV, and at 5.94 eV all of them do, a spread of 0.15 eV. By axis, it is first reached at 5.79 eV across c and 5.94 eV along c.", "Up to 13 eV, the mean ε₂, smoothed by 0.1 eV, has peaks of 5.8 at 7.0 eV, 4.9 at 8.8 eV, 3.5 at 11.0 eV and 2.2 at 12.4 eV.", "In a magnet one shift for all transitions is crude, and those within an ion's own shell, which colour many such crystals, are missing. If p, d or f levels of Tl and W form a band edge, spin–orbit coupling mixes them, which can shrink the spread between polarisations. r²SCAN misplaces the f levels of Gd, so the transitions from or to them are unreliable.", "The remaining notes are on the crystal's structure and ground state.", "The crystal lies 72 meV per atom above another structure of this formula, one from the Materials Project in space group C2/c.", "The magnetic order is undecided, since the lowest states are too close to rank with confidence.", "The gap depends on the order: in r²SCAN and on the same k-points, another state, with opposed spins and no net moment, has a gap that is 0.09 eV wider."]}, "run_times": {"this_property": ["HSE06 single point with band energies (12 atoms, 18 k-points, bands at 2 k-points, spin-polarised): 22 s on 16 vCPUs (Intel Xeon).", "r²SCAN single point with independent-particle optics (12 atoms, 144 k-points, 126 bands, k·p interpolation between the k-points, spin-polarised): 88 s on 4 vCPUs (Intel Xeon).", "r²SCAN single point with independent-particle optics (12 atoms, 144 k-points, 1 k-point for the optics, 50 empty bands, spin-polarised): 62 s on 4 vCPUs (Intel Xeon).", "Together these used 16 vCPU-minutes."]}}